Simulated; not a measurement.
{"formula": "YPt", "space_group": "Pnma", "property": "relaxed structure and ground state", "method": {"name": "r²SCAN+rVV10", "program": "dft", "spin_orbit_shift_from": {"band gap": "r²SCAN+rVV10+SOC", "formation energy": "r²SCAN+rVV10+SOC"}, "in_general": "The crystal is relaxed with density functional theory in a plane-wave PAW code, using r²SCAN+rVV10, with spin. That is r²SCAN, a meta-GGA functional, with the nonlocal rVV10 term for dispersion forces. DFT starts from a learned potential's guess (PET-MAD or PET-OMat) where that lies near the starting structure, and from the starting structure too where the guess goes far. A few collinear magnetic orders are tried wherever a moment survives, and the relaxation keeps the starting symmetry unless such an order lowers it. All this is at 0 K, for perfectly ordered crystals, without zero-point energy, spin–orbit coupling or a Hubbard U."}, "structure": {"cell": {"a": 7.029, "b": 4.481, "c": 5.532}, "sites": [["Y", "4c", 0.1823, 0.25, 0.1411], ["Pt", "4c", 0.0431, 0.25, 0.6539]], "relaxed_in": "r²SCAN+rVV10", "starting_structure": "a calculated one from the Materials Project", "before_relaxation": {"space_group": "Pnma", "cell": {"a": 7.046, "b": 4.514, "c": 5.552}, "sites": [["Y", "4c", 0.182, 0.25, 0.1396], ["Pt", "4c", 0.0428, 0.25, 0.6529]]}}, "values": {"volume_Å3_per_atom": 21.78, "density_g_per_cm3": 10.83, "formation_energy_eV_per_atom": -1.322, "cohesive_energy_eV_per_atom": 6.55, "band_gap_eV": 0.0, "formation_energy_with_spin_orbit_eV_per_atom": -1.288, "band_gap_with_spin_orbit_eV": 0.0, "magnetic_order": "none"}, "notes_on_the_results": {"notes": ["Relaxed YPt: space group Pnma, 8 atoms in the primitive cell, 21.78 Å³ per atom, 10.83 g/cm³", "Neighbours: Y has 7 Pt at 2.87 to 3.02 Å and 8 Y (4 at 3.68, 2 at 3.72 and 2 at 3.75 Å). Pt has 7 Y at 2.87 to 3.02 Å and 2 Pt at 2.88 Å.", "Formation energy: −1.322 eV per atom, from hcp Y (space group P6_3/mmc, ferromagnetic in r²SCAN+rVV10, unlike the real metal; the moments lower it by about 40 meV per atom) and fcc Pt (space group Fm-3m).", "Cohesive energy: 6.55 eV per atom, from free atoms. The elements' own are Y 4.34, Pt 6.12. The calculated values leave out spin–orbit coupling, which lowers the cohesive energy of this crystal by 0.32 eV per atom, to 6.23. That estimate combines the change in its formation energy with those in the elements' own cohesive energies.", "Magnetism: no moments. No lower state came from starting with parallel or opposed spins.", "Band gap (r²SCAN+rVV10): none, so it is a metal. The density of states at the Fermi level, averaged over about 0.1 eV, is 0.56 per eV per atom.", "In r²SCAN+rVV10 it is a metal with spin–orbit coupling and without it. The coupling raises the density of states at the Fermi level by 0.02 per eV per atom, to 0.58.", "In r²SCAN+rVV10 the coupling raises the formation energy by 0.034 eV per atom, to −1.288."]}, "run_times": {"this_calculation": ["r²SCAN+rVV10 single point, 9 runs (8 atoms): from 5 s (180 k-points, light settings) to 23 s (180 k-points, spin-polarised, light settings) on 4 vCPUs, summing to 1.8 min.", "r²SCAN+rVV10 single point, 3 runs (spin-polarised, light settings): from 8 s to 15 s (both of those: 16 atoms, 96 k-points) on 16 vCPUs, summing to 34 s.", "r²SCAN+rVV10 relaxation (8 atoms, 224 k-points, 6 steps): 47 s on 4 vCPUs (Intel Xeon Platinum 8259CL).", "r²SCAN+rVV10 single point with band energies (8 atoms, 240 k-points, bands at 240 k-points): 17 s on 4 vCPUs (Intel Xeon 6975P-C).", "r²SCAN+rVV10 single point with density of states (8 atoms, 96 k-points, 768-point k-mesh for the density of states): 12 s on 4 vCPUs (AMD EPYC 9R45).", "r²SCAN+rVV10+SOC single point with density of states (8 atoms, 96 k-points, 768-point k-mesh for the density of states): 55 s on 4 vCPUs (Intel Xeon 6975P-C).", "Together these used 25 vCPU-minutes."]}}